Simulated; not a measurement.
{"material": "A free film of α (corundum, R-3c) Al2O3 with (10-10) faces, 12 layers of cations thick, at its crystal's own lattice, with 3 × (O replaced by NH) on each face of the cell", "series": ["A free film of α (corundum, R-3c) Al2O3 with (10-10) faces, 12 layers of cations thick, at its crystal's own lattice, with both faces ended alike. What changes is the ending."], "method": "Plane-wave PAW DFT in VASP 6.6.1, with static nuclei and a 600 eV cutoff, on a neutral periodic film of Al48O66N6H6 with 14 Å of vacuum and a dipole correction. It was cut from the crystal's r²SCAN+rVV10 structure (indexed on a cell of 4.750, 4.750 and 12.963 Å at 90.0°, 90.0° and 120.0°), with a face of 4.750 × 12.963 Å at 90.0°. Energies are on a 2×1 k-mesh that is shifted off Γ. There is no vibrational energy, substrate or electrode. The learned potential PET-MAD, with an electrostatic term of ours, relaxed 1290 arrangements of a face on 3 cuts of the crystal, with the inside held, and then 80 whole films. With its steps, r²SCAN+rVV10 relaxed 3 structures, and this is the lowest that keeps the phase. The others ended +0.14 and +0.16 eV from it. No larger cell was searched, and no other phase unless the film fell into it. Every atom was free, with no symmetry. The other functionals' values are single points on that structure and on its crystal's. By our own marks, a film keeps its phase if at most a twentieth of its middle layers' bonds break, as few are new, and as vectors they lie within 0.35 Å of the crystal's on average. A bond that moves by over 1.2 Å counts as broken.", "known_errors": ["We have no measured energy for this sort of ending.", "The crystals' ionisation energies in HSE06, one-shot or self-consistent, against 9 from photoemission on oxides and GaN: 7% off on average (our mark is 10%), and 3 are too large in size; the changes between them are 71% off (mark 50%), and 24 of 27 go the right way. This missed our marks.", "A search with twice the effort, from another seed, found a lower form, by over 0.02 J/m², in 3 of 34 films with an ending or moved ions that keep their phase. The largest gain was 0.09 J/m², or 8% of their mean surface energy.", "The records give the forms so found, but a film with no such start may have missed as much.", "With hydrogen on the faces, the levels depend on which of several nearly tied arrangements is lowest. In 33 of our first 94 watered films with several forms, those within 0.1 eV of each other differed by over 0.5 eV in the vacuum's step, and by up to 1.9 eV, or 30% of an ionisation energy.", "In PBEsol, Quantum ESPRESSO's energies for each area differ from VASP's by 1.1% on average, in 82 of our bare films.", "On average over the 27 of our bare Al2O3 films that had both, one-shot HSE06 differs from self-consistent HSE06 by 0.2% in the energy for each area, +0.06 eV (+0.8%) in the ionisation energy and -0.01 eV (-0.2%) in the gap."], "thickness_at_the_crystal's_density_nm": 1.65, "r²SCAN+rVV10_phase": "Of the 144 bonds that its middle has as cut, it has broken 0, and it has made 0 new. As vectors they lie 0.02 Å from the crystal's. The coordination there is 5.8. So it keeps its phase.", "energies": {"about": "The film's energy over that of its crystal and the gases, for the area of its two faces, so it's their mean. The cell takes up 6 NH3 and gives off 6 H2O, as free molecules at 0 K.", "surface_energy_J_per_m2": {"r²SCAN+rVV10": 3.094, "r²SCAN": 2.869, "PBEsol": 2.666, "LDA": 2.948, "spread_as_percent_of_the_main_value": 14}, "the_compound's_usual_phase": "α (corundum, R-3c)", "the_film's_energy_over_that_phase's_crystal_and_the_gases_meV_per_cation": {"r²SCAN+rVV10": 495.5, "r²SCAN": 459.4, "PBEsol": 426.9, "LDA": 472.1}, "coverage": "4.87 × (O replaced by NH) per nm²", "energy_of_the_change_from_the_bare_film_eV": {"for": "each (O replaced by NH)", "r²SCAN+rVV10": 0.557, "r²SCAN": 0.601, "PBEsol": 0.475, "LDA": 0.449, "methods_agree_on_the_sign": "yes"}}, "r²SCAN+rVV10_stress": {"about": "The film's stress beyond its crystal's, as the mean of its two faces. It's positive where a face would shrink, and x is along the cell's first axis.", "surface_stress_N_per_m": {"xx": 3.13, "yy": 2.64, "xy": -0.27}}, "levels_eV": {"the_top's_vacuum_over_the_bottom's": {"r²SCAN+rVV10": 0.0, "r²SCAN": 0.0, "PBEsol": 0.0, "LDA": 0.0}}, "r²SCAN+rVV10_structure": {"about": "Coordinations are Hoppe's effective ones, with their weighted bond lengths. An anion's charge is Bader's, with its hydrogens'. A face's anions are those down to 1.2 Å under its outer layer of cations.", "space_group_within_0.05_A": "P-1", "its_cut_leaves_two_like_faces": true, "the_crystal": {"coordination": 5.8, "bond_A": 1.899, "bader_charge_e": 2.52, "anions": ["6 O on 4 cations at 1.91 Å, -1.68 e"]}, "layers_of_cations_from_the_top": {"coordination": [3.9, 5.3, 5.5, 5.8, 5.8, 5.8, 5.8, 5.8, 5.8, 5.5, 5.3, 3.9], "bond_A": [1.829, 1.913, 1.886, 1.901, 1.9, 1.898, 1.898, 1.9, 1.901, 1.886, 1.914, 1.829], "bader_charge_e": [2.45, 2.5, 2.51, 2.52, 2.52, 2.52, 2.52, 2.52, 2.52, 2.51, 2.5, 2.45]}, "spacings_between_them_A": [1.33, 1.478, 1.313, 1.406, 1.352, 1.385, 1.353, 1.406, 1.313, 1.478, 1.33], "their_changes_from_the_crystal's_percent": [-3.0, 7.8, -4.2, 2.5, -1.4, 1.0, -1.4, 2.6, -4.2, 7.8, -3.0], "each_face's_anions_and_any_foreign_ones_inside": {"top": ["3 NH on 3 cations at 2.02 Å, -1.58 e", "1 O on 2 cations at 1.76 Å, -1.64 e", "2 O on 3 cations at 1.86 Å, -1.67 e"], "bottom": ["3 NH on 3 cations at 2.02 Å, -1.58 e", "1 O on 2 cations at 1.76 Å, -1.64 e", "2 O on 3 cations at 1.86 Å, -1.67 e"]}, "cell_A": [[4.75, 0.0, 0.0], [0.0, 12.963, 0.0], [0.0, 0.0, 31.7]], "fractional_positions": {"H": "0.3346 0.9480 0.7793; 0.6665 0.7210 0.7769; 0.3577 0.2280 0.7758; 0.1435 0.4396 0.2242; 0.8346 0.9466 0.2231; 0.1665 0.7197 0.2207", "O": "0.8897 0.4540 0.7614; 0.6735 0.0842 0.7346; 0.3460 0.5801 0.7322; 0.8005 0.2718 0.7004; 0.2036 0.7638 0.6985; 0.8206 0.9077 0.6941; 0.8024 0.5753 0.6921; 0.1783 0.4091 0.6910; 0.2011 0.0831 0.6910; 0.6628 0.0838 0.6556; 0.3359 0.5831 0.6527; 0.3044 0.9195 0.6521; 0.6930 0.4196 0.6500; 0.6667 0.7465 0.6497; 0.3399 0.2482 0.6492; 0.8496 0.9167 0.6124; 0.1495 0.4162 0.6110; 0.8033 0.2498 0.6087; 0.1998 0.7512 0.6082; 0.1552 0.0836 0.6038; 0.8451 0.5844 0.6031; 0.6568 0.7516 0.5690; 0.3462 0.2507 0.5688; 0.6942 0.0835 0.5655; 0.3067 0.5845 0.5645; 0.3487 0.9170 0.5618; 0.6520 0.4169 0.5612; 0.1536 0.0836 0.5251; 0.8471 0.5839 0.5245; 0.8072 0.9170 0.5216; 0.1941 0.4172 0.5212; 0.8473 0.2505 0.5184; 0.1543 0.7507 0.5180; 0.3469 0.9170 0.4821; 0.6539 0.4172 0.4816; 0.3071 0.2505 0.4788; 0.6940 0.7507 0.4784; 0.6541 0.0838 0.4755; 0.3477 0.5842 0.4749; 0.8493 0.2508 0.4389; 0.1525 0.7507 0.4382; 0.1945 0.0832 0.4355; 0.8070 0.5843 0.4346; 0.1550 0.4171 0.4312; 0.8444 0.9161 0.4310; 0.6562 0.0833 0.3970; 0.3460 0.5841 0.3962; 0.3013 0.9165 0.3918; 0.6979 0.4179 0.3913; 0.3517 0.2515 0.3890; 0.6515 0.7510 0.3876; 0.1614 0.4195 0.3509; 0.8345 0.9212 0.3503; 0.8082 0.2481 0.3500; 0.1966 0.7481 0.3479; 0.1653 0.0846 0.3473; 0.8383 0.5839 0.3444; 0.3230 0.2586 0.3090; 0.3000 0.5846 0.3090; 0.6989 0.0924 0.3079; 0.6805 0.7600 0.3059; 0.2975 0.9039 0.3015; 0.7007 0.3959 0.2996; 0.1553 0.0876 0.2678; 0.8277 0.5835 0.2654; 0.6118 0.2137 0.2386", "N": "0.2110 0.9527 0.7532; 0.7927 0.7183 0.7509; 0.2281 0.2237 0.7503; 0.2731 0.4440 0.2497; 0.7085 0.9494 0.2491; 0.2902 0.7149 0.2468", "Al": "0.9772 0.5790 0.7426; 0.0424 0.0894 0.7415; 0.0165 0.3438 0.7363; 0.0055 0.8370 0.7350; 0.5178 0.6861 0.7001; 0.5007 0.1865 0.6991; 0.4972 0.9853 0.6981; 0.4852 0.4902 0.6904; 0.9927 0.3140 0.6519; 0.0106 0.8138 0.6518; 0.0014 0.0194 0.6495; 0.9957 0.5181 0.6480; 0.5008 0.1479 0.6098; 0.5029 0.8532 0.6093; 0.5009 0.6499 0.6084; 0.4960 0.3510 0.6081; 0.9999 0.1855 0.5651; 0.0024 0.6860 0.5646; 0.0014 0.9818 0.5646; 0.9991 0.4819 0.5637; 0.5007 0.0193 0.5221; 0.5010 0.8156 0.5220; 0.5008 0.3154 0.5219; 0.5000 0.5194 0.5214; 0.0012 0.1483 0.4786; 0.0005 0.3523 0.4781; 0.0003 0.8521 0.4780; 0.0005 0.6484 0.4779; 0.5022 0.1858 0.4363; 0.4998 0.6860 0.4354; 0.4988 0.9817 0.4354; 0.5013 0.4822 0.4349; 0.0052 0.3167 0.3919; 0.0003 0.0178 0.3916; 0.9982 0.8145 0.3907; 0.0003 0.5198 0.3903; 0.5055 0.1496 0.3521; 0.4996 0.6483 0.3505; 0.4906 0.8539 0.3482; 0.5085 0.3537 0.3481; 0.0161 0.1775 0.3096; 0.0039 0.6824 0.3019; 0.0005 0.4812 0.3009; 0.9835 0.9816 0.2999; 0.4955 0.8307 0.2650; 0.4848 0.3240 0.2637; 0.4587 0.5783 0.2585; 0.5241 0.0887 0.2574"}}, "run_times": ["a crystal's r²SCAN+rVV10 relaxation in VASP, with steps from PET-MAD (10 atoms): 409 s on 8 vCPUs (AMD EPYC).", "a search of the faces with the learned potential PET-MAD, 9 runs (120 to 126 atoms): 308 to 1,105 s each on 16 vCPUs (AMD EPYC, Intel Xeon).", "a film's r²SCAN+rVV10 relaxation in VASP, with steps from PET-MAD, 9 runs (120 to 126 atoms): 708 to 1,656 s each on 32 vCPUs (AMD EPYC).", "relaxations with the learned potential PET-MAD, 5 runs (120 to 126 atoms): 42 to 69 s each on 8 vCPUs (AMD EPYC, Intel Xeon).", "a film's single points in VASP, in r²SCAN+rVV10, r²SCAN, PBEsol and the LDA, with Bader's charges by critic2, 2 runs (120 to 126 atoms): 1,621 to 2,616 s each on 32 vCPUs (AMD EPYC).", "a crystal's single points in VASP, in r²SCAN+rVV10, r²SCAN, PBEsol and the LDA, with Bader's charges by critic2, 2 runs (10 atoms): 185 to 321 s each on 8 vCPUs (AMD EPYC).", "a molecule's r²SCAN+rVV10 relaxation in VASP, and its single points in the other functionals, 2 runs (3 to 4 atoms): 344 to 457 s each on 16 vCPUs (AMD EPYC, Intel Xeon).", "a crystal's one-shot HSE06 single point in VASP, after one in r²SCAN+rVV10 (10 atoms): 212 s on 8 vCPUs (AMD EPYC).", "a crystal's one-shot HSE06 single point in VASP, after one in r²SCAN+rVV10 (10 atoms): 375 s on 16 vCPUs (AMD EPYC)."]}